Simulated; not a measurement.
{"series": "A film of a wurtzite-type crystal (0001), 6 cation planes thick, at the polar bulk's lattice, between Pt(111) electrodes", "what_changes": "the film", "about": "These values are gathered from the members' own records, and the series may have further members that aren't given here. A pair of members is compared in the methods that have both. The methods disagree on it if two put it in opposite orders, each by more than any stated margin, and it's otherwise too close to tell if one is within that margin. Signs are counted likewise. A percentage is null where the mean size is within the margin. Agreement between methods doesn't show that they're right.", "quantities": [{"quantity": "the electron barrier at the top electrode, with the polarisation pointing towards it, with HSE06's band edges, in eV", "methods_and_checks": ["Each is a shorted, periodic stack at 0 K, relaxed in r²SCAN+rVV10 in VASP from one domain, with interfaces that the learned potential PET-MAD proposed. The other methods are single points on that structure. The electrodes are strained onto the film, by amounts and in cells that can differ between members. An alloy is one ordered arrangement. A stack with an electrode of pure Fe, Co or Ni has collinear spin, and any other has no spin, even if it's magnetic. A barrier is the distance from the Fermi level to the film's band edge, extrapolated to its outermost cations along the straight line of the electrostatic potential at its middle's atoms, whose slope is the field. In a polar (001) fluorite that line is fitted with a tail from each face, which falls to 31% a plane, so its field is the one that the middle would have without the faces' distortions. The values with HSE06's edges are r²SCAN+rVV10's, moved by HSE06's shift of the edge in the film's bulk, so for one bulk their changes are r²SCAN+rVV10's own. These ideal interfaces miss our marks against measured ones, which are rough, oxidised and full of defects. Our 52 barriers with HSE06's edges are a mean of 0.6 eV (28%) off, counting three that we couldn't calculate as wholly wrong, and their changes between electrodes 0.47 eV (94%), with 71% of signs right. In GaN the Fermi level always came out too near the valence band, by up to 1.2 eV. In our own tests, HSE06 in the whole stack differed from its edges alone by a mean of 0.15 eV, and by up to 0.7 (25%). An electrode twice as thick moved two stacks' barriers by up to 0.07 eV (3%), and Quantum ESPRESSO matched VASP's PBEsol barriers to a mean of 0.01 eV (under 1%). Faces of nearly the same energy can have very different barriers, and the search can miss a lower one. Between HfO₂, Hf₀.₅Zr₀.₅O₂ and ZrO₂ on one electrode, beyond the usual shift between those films, 30% of the barriers differed by over 0.25 eV (14% of their mean), and the worst by 2.5 eV, which can reverse the change on switching. So such a difference may come from the face that was found, and not from the film or electrode."], "members": [{"member": "AlN", "note": "Its cell has 25 Å², with an electrode strained by up to 3%. It has doubts on a distorted electrode.", "HSE06's edges on r²SCAN+rVV10's line-up": 3.61}, {"member": "Al₀.₆₇Sc₀.₃₃N", "note": "Its cell has 28 Å², with an electrode strained by up to 2%. It has doubts on its thinness.", "HSE06's edges on r²SCAN+rVV10's line-up": 2.53}]}, {"quantity": "the electron barrier at the top electrode, with the polarisation pointing towards it, in eV", "methods_and_checks": ["Each is a shorted, periodic stack at 0 K, relaxed in r²SCAN+rVV10 in VASP from one domain, with interfaces that the learned potential PET-MAD proposed. The other methods are single points on that structure. The electrodes are strained onto the film, by amounts and in cells that can differ between members. An alloy is one ordered arrangement. A stack with an electrode of pure Fe, Co or Ni has collinear spin, and any other has no spin, even if it's magnetic. A barrier is the distance from the Fermi level to the film's band edge, extrapolated to its outermost cations along the straight line of the electrostatic potential at its middle's atoms, whose slope is the field. In a polar (001) fluorite that line is fitted with a tail from each face, which falls to 31% a plane, so its field is the one that the middle would have without the faces' distortions. These ideal interfaces miss our marks against measured ones, which are rough, oxidised and full of defects. Our 52 barriers with HSE06's edges are a mean of 0.6 eV (28%) off, counting three that we couldn't calculate as wholly wrong, and their changes between electrodes 0.47 eV (94%), with 71% of signs right. In GaN the Fermi level always came out too near the valence band, by up to 1.2 eV. In our own tests, HSE06 in the whole stack differed from its edges alone by a mean of 0.15 eV, and by up to 0.7 (25%). An electrode twice as thick moved two stacks' barriers by up to 0.07 eV (3%), and Quantum ESPRESSO matched VASP's PBEsol barriers to a mean of 0.01 eV (under 1%). Faces of nearly the same energy can have very different barriers, and the search can miss a lower one. Between HfO₂, Hf₀.₅Zr₀.₅O₂ and ZrO₂ on one electrode, beyond the usual shift between those films, 30% of the barriers differed by over 0.25 eV (14% of their mean), and the worst by 2.5 eV, which can reverse the change on switching. So such a difference may come from the face that was found, and not from the film or electrode."], "members": [{"member": "AlN", "note": "Its cell has 25 Å², with an electrode strained by up to 3%. It has doubts on a distorted electrode.", "r²SCAN+rVV10": 3.52, "PBEsol": 2.99, "LDA": 3.08, "RPBE": 3.06, "TASK": 4.43}, {"member": "Al₀.₆₇Sc₀.₃₃N", "note": "Its cell has 28 Å², with an electrode strained by up to 2%. It has doubts on its thinness.", "r²SCAN+rVV10": 2.2, "PBEsol": 1.86, "LDA": 1.81, "RPBE": 1.96, "TASK": 2.7}], "agreement": {"margin": 0.05, "all methods": {"on_each_member's_sign": {"agree": 2, "disagree": 0}, "on_each_pair's_order": {"agree": 1, "disagree": 0}}, "PBEsol against r²SCAN+rVV10": {"on_each_member's_sign": {"agree": 2, "disagree": 0}, "on_each_pair's_order": {"agree": 1, "disagree": 0}, "mean_difference": -0.435, "mean_absolute_difference_as_percent_of_the_mean_size": 15.2, "mean_absolute_difference_in_changes_between_members_as_percent_of_their_mean_size": 14.4}, "LDA against r²SCAN+rVV10": {"on_each_member's_sign": {"agree": 2, "disagree": 0}, "on_each_pair's_order": {"agree": 1, "disagree": 0}, "mean_difference": -0.415, "mean_absolute_difference_as_percent_of_the_mean_size": 14.5, "mean_absolute_difference_in_changes_between_members_as_percent_of_their_mean_size": 3.8}, "RPBE against r²SCAN+rVV10": {"on_each_member's_sign": {"agree": 2, "disagree": 0}, "on_each_pair's_order": {"agree": 1, "disagree": 0}, "mean_difference": -0.35, "mean_absolute_difference_as_percent_of_the_mean_size": 12.2, "mean_absolute_difference_in_changes_between_members_as_percent_of_their_mean_size": 16.7}, "TASK against r²SCAN+rVV10": {"on_each_member's_sign": {"agree": 2, "disagree": 0}, "on_each_pair's_order": {"agree": 1, "disagree": 0}, "mean_difference": 0.705, "mean_absolute_difference_as_percent_of_the_mean_size": 24.7, "mean_absolute_difference_in_changes_between_members_as_percent_of_their_mean_size": 31.1}}}, {"quantity": "the electron barrier at the top electrode, with the polarisation pointing away from it, with HSE06's band edges, in eV", "methods_and_checks": ["Each is a shorted, periodic stack at 0 K, relaxed in r²SCAN+rVV10 in VASP from one domain, with interfaces that the learned potential PET-MAD proposed. The other methods are single points on that structure. The electrodes are strained onto the film, by amounts and in cells that can differ between members. An alloy is one ordered arrangement. A stack with an electrode of pure Fe, Co or Ni has collinear spin, and any other has no spin, even if it's magnetic. A barrier is the distance from the Fermi level to the film's band edge, extrapolated to its outermost cations along the straight line of the electrostatic potential at its middle's atoms, whose slope is the field. In a polar (001) fluorite that line is fitted with a tail from each face, which falls to 31% a plane, so its field is the one that the middle would have without the faces' distortions. The values with HSE06's edges are r²SCAN+rVV10's, moved by HSE06's shift of the edge in the film's bulk, so for one bulk their changes are r²SCAN+rVV10's own. These ideal interfaces miss our marks against measured ones, which are rough, oxidised and full of defects. Our 52 barriers with HSE06's edges are a mean of 0.6 eV (28%) off, counting three that we couldn't calculate as wholly wrong, and their changes between electrodes 0.47 eV (94%), with 71% of signs right. In GaN the Fermi level always came out too near the valence band, by up to 1.2 eV. In our own tests, HSE06 in the whole stack differed from its edges alone by a mean of 0.15 eV, and by up to 0.7 (25%). An electrode twice as thick moved two stacks' barriers by up to 0.07 eV (3%), and Quantum ESPRESSO matched VASP's PBEsol barriers to a mean of 0.01 eV (under 1%). Faces of nearly the same energy can have very different barriers, and the search can miss a lower one. Between HfO₂, Hf₀.₅Zr₀.₅O₂ and ZrO₂ on one electrode, beyond the usual shift between those films, 30% of the barriers differed by over 0.25 eV (14% of their mean), and the worst by 2.5 eV, which can reverse the change on switching. So such a difference may come from the face that was found, and not from the film or electrode."], "members": [{"member": "AlN", "note": "Its cell has 25 Å², with an electrode strained by up to 3%. It has doubts on a distorted electrode.", "HSE06's edges on r²SCAN+rVV10's line-up": 3.59}, {"member": "Al₀.₆₇Sc₀.₃₃N", "note": "Its cell has 28 Å², with an electrode strained by up to 2%. It has doubts on its thinness.", "HSE06's edges on r²SCAN+rVV10's line-up": 2.32}]}, {"quantity": "the electron barrier at the top electrode, with the polarisation pointing away from it, in eV", "methods_and_checks": ["Each is a shorted, periodic stack at 0 K, relaxed in r²SCAN+rVV10 in VASP from one domain, with interfaces that the learned potential PET-MAD proposed. The other methods are single points on that structure. The electrodes are strained onto the film, by amounts and in cells that can differ between members. An alloy is one ordered arrangement. A stack with an electrode of pure Fe, Co or Ni has collinear spin, and any other has no spin, even if it's magnetic. A barrier is the distance from the Fermi level to the film's band edge, extrapolated to its outermost cations along the straight line of the electrostatic potential at its middle's atoms, whose slope is the field. In a polar (001) fluorite that line is fitted with a tail from each face, which falls to 31% a plane, so its field is the one that the middle would have without the faces' distortions. These ideal interfaces miss our marks against measured ones, which are rough, oxidised and full of defects. Our 52 barriers with HSE06's edges are a mean of 0.6 eV (28%) off, counting three that we couldn't calculate as wholly wrong, and their changes between electrodes 0.47 eV (94%), with 71% of signs right. In GaN the Fermi level always came out too near the valence band, by up to 1.2 eV. In our own tests, HSE06 in the whole stack differed from its edges alone by a mean of 0.15 eV, and by up to 0.7 (25%). An electrode twice as thick moved two stacks' barriers by up to 0.07 eV (3%), and Quantum ESPRESSO matched VASP's PBEsol barriers to a mean of 0.01 eV (under 1%). Faces of nearly the same energy can have very different barriers, and the search can miss a lower one. Between HfO₂, Hf₀.₅Zr₀.₅O₂ and ZrO₂ on one electrode, beyond the usual shift between those films, 30% of the barriers differed by over 0.25 eV (14% of their mean), and the worst by 2.5 eV, which can reverse the change on switching. So such a difference may come from the face that was found, and not from the film or electrode."], "members": [{"member": "AlN", "note": "Its cell has 25 Å², with an electrode strained by up to 3%. It has doubts on a distorted electrode.", "r²SCAN+rVV10": 3.49, "PBEsol": 2.98, "LDA": 3.1, "RPBE": 3.05, "TASK": 4.4}, {"member": "Al₀.₆₇Sc₀.₃₃N", "note": "Its cell has 28 Å², with an electrode strained by up to 2%. It has doubts on its thinness.", "r²SCAN+rVV10": 1.99, "PBEsol": 1.66, "LDA": 1.63, "RPBE": 1.77, "TASK": 2.48}], "agreement": {"margin": 0.05, "all methods": {"on_each_member's_sign": {"agree": 2, "disagree": 0}, "on_each_pair's_order": {"agree": 1, "disagree": 0}}, "PBEsol against r²SCAN+rVV10": {"on_each_member's_sign": {"agree": 2, "disagree": 0}, "on_each_pair's_order": {"agree": 1, "disagree": 0}, "mean_difference": -0.42, "mean_absolute_difference_as_percent_of_the_mean_size": 15.3, "mean_absolute_difference_in_changes_between_members_as_percent_of_their_mean_size": 12.0}, "LDA against r²SCAN+rVV10": {"on_each_member's_sign": {"agree": 2, "disagree": 0}, "on_each_pair's_order": {"agree": 1, "disagree": 0}, "mean_difference": -0.375, "mean_absolute_difference_as_percent_of_the_mean_size": 13.7, "mean_absolute_difference_in_changes_between_members_as_percent_of_their_mean_size": 2.0}, "RPBE against r²SCAN+rVV10": {"on_each_member's_sign": {"agree": 2, "disagree": 0}, "on_each_pair's_order": {"agree": 1, "disagree": 0}, "mean_difference": -0.33, "mean_absolute_difference_as_percent_of_the_mean_size": 12.0, "mean_absolute_difference_in_changes_between_members_as_percent_of_their_mean_size": 14.7}, "TASK against r²SCAN+rVV10": {"on_each_member's_sign": {"agree": 2, "disagree": 0}, "on_each_pair's_order": {"agree": 1, "disagree": 0}, "mean_difference": 0.7, "mean_absolute_difference_as_percent_of_the_mean_size": 25.5, "mean_absolute_difference_in_changes_between_members_as_percent_of_their_mean_size": 28.0}}}, {"quantity": "the upward polarisation in the film's middle, as a share of the bulk's at the same strain, after relaxing from the upward state", "methods_and_checks": ["Each is a shorted, periodic stack at 0 K, relaxed in r²SCAN+rVV10 in VASP from one domain, with interfaces that the learned potential PET-MAD proposed. The other methods are single points on that structure. The electrodes are strained onto the film, by amounts and in cells that can differ between members. An alloy is one ordered arrangement. A stack with an electrode of pure Fe, Co or Ni has collinear spin, and any other has no spin, even if it's magnetic. The barriers' changes on switching also miss our mark. Eight are a mean of 0.7 eV (130%) from measured ones, which is worse than guessing no change. SrRuO₃'s screening length on BaTiO₃ is 2.1 and 3.4 times two measured ones. An electrode twice as thick moved two stacks' changes by 0.05 eV (14 and 10%). Faces of nearly the same energy can have very different barriers, and the search can miss a lower one. Between HfO₂, Hf₀.₅Zr₀.₅O₂ and ZrO₂ on one electrode, beyond the usual shift between those films, 30% of the barriers differed by over 0.25 eV (14% of their mean), and the worst by 2.5 eV, which can reverse the change on switching. So such a difference may come from the face that was found, and not from the film or electrode."], "members": [{"member": "AlN", "note": "Its cell has 25 Å², with an electrode strained by up to 3%. It has doubts on a distorted electrode.", "r²SCAN+rVV10": 1.0}, {"member": "Al₀.₆₇Sc₀.₃₃N", "note": "Its cell has 28 Å², with an electrode strained by up to 2%. It has doubts on its thinness.", "r²SCAN+rVV10": 1.03}]}, {"quantity": "the top electrode's electron barrier with the polarisation pointing away from it, less that with it pointing towards it, in eV", "methods_and_checks": ["Each is a shorted, periodic stack at 0 K, relaxed in r²SCAN+rVV10 in VASP from one domain, with interfaces that the learned potential PET-MAD proposed. The other methods are single points on that structure. The electrodes are strained onto the film, by amounts and in cells that can differ between members. An alloy is one ordered arrangement. A stack with an electrode of pure Fe, Co or Ni has collinear spin, and any other has no spin, even if it's magnetic. A barrier is the distance from the Fermi level to the film's band edge, extrapolated to its outermost cations along the straight line of the electrostatic potential at its middle's atoms, whose slope is the field. In a polar (001) fluorite that line is fitted with a tail from each face, which falls to 31% a plane, so its field is the one that the middle would have without the faces' distortions. A cubic electrode on a perovskite starts from one registry in both polarities, and otherwise each polarity has its own lowest interfaces. A change in their bonding can outweigh the imperfect screening, and reverse the sign. The barriers' changes on switching also miss our mark. Eight are a mean of 0.7 eV (130%) from measured ones, which is worse than guessing no change. SrRuO₃'s screening length on BaTiO₃ is 2.1 and 3.4 times two measured ones. An electrode twice as thick moved two stacks' changes by 0.05 eV (14 and 10%). Faces of nearly the same energy can have very different barriers, and the search can miss a lower one. Between HfO₂, Hf₀.₅Zr₀.₅O₂ and ZrO₂ on one electrode, beyond the usual shift between those films, 30% of the barriers differed by over 0.25 eV (14% of their mean), and the worst by 2.5 eV, which can reverse the change on switching. So such a difference may come from the face that was found, and not from the film or electrode."]}, {"quantity": "the top electrode's effective screening length, in Å", "methods_and_checks": ["Each is a shorted, periodic stack at 0 K, relaxed in r²SCAN+rVV10 in VASP from one domain, with interfaces that the learned potential PET-MAD proposed. The other methods are single points on that structure. The electrodes are strained onto the film, by amounts and in cells that can differ between members. An alloy is one ordered arrangement. A stack with an electrode of pure Fe, Co or Ni has collinear spin, and any other has no spin, even if it's magnetic. A barrier is the distance from the Fermi level to the film's band edge, extrapolated to its outermost cations along the straight line of the electrostatic potential at its middle's atoms, whose slope is the field. In a polar (001) fluorite that line is fitted with a tail from each face, which falls to 31% a plane, so its field is the one that the middle would have without the faces' distortions. The effective screening length is ε₀ times the barrier's change on switching, over the displacement field's. A cubic electrode on a perovskite starts from one registry in both polarities, and otherwise each polarity has its own lowest interfaces. A change in their bonding can outweigh the imperfect screening, and reverse the sign. The barriers' changes on switching also miss our mark. Eight are a mean of 0.7 eV (130%) from measured ones, which is worse than guessing no change. SrRuO₃'s screening length on BaTiO₃ is 2.1 and 3.4 times two measured ones. An electrode twice as thick moved two stacks' changes by 0.05 eV (14 and 10%). Faces of nearly the same energy can have very different barriers, and the search can miss a lower one. Between HfO₂, Hf₀.₅Zr₀.₅O₂ and ZrO₂ on one electrode, beyond the usual shift between those films, 30% of the barriers differed by over 0.25 eV (14% of their mean), and the worst by 2.5 eV, which can reverse the change on switching. So such a difference may come from the face that was found, and not from the film or electrode."]}, {"quantity": "the field along the polarisation, in MV/cm", "methods_and_checks": ["Each is a shorted, periodic stack at 0 K, relaxed in r²SCAN+rVV10 in VASP from one domain, with interfaces that the learned potential PET-MAD proposed. The other methods are single points on that structure. The electrodes are strained onto the film, by amounts and in cells that can differ between members. An alloy is one ordered arrangement. A stack with an electrode of pure Fe, Co or Ni has collinear spin, and any other has no spin, even if it's magnetic. A barrier is the distance from the Fermi level to the film's band edge, extrapolated to its outermost cations along the straight line of the electrostatic potential at its middle's atoms, whose slope is the field. In a polar (001) fluorite that line is fitted with a tail from each face, which falls to 31% a plane, so its field is the one that the middle would have without the faces' distortions. A cubic electrode on a perovskite starts from one registry in both polarities, and otherwise each polarity has its own lowest interfaces. A change in their bonding can outweigh the imperfect screening, and reverse the sign. The barriers' changes on switching also miss our mark. Eight are a mean of 0.7 eV (130%) from measured ones, which is worse than guessing no change. SrRuO₃'s screening length on BaTiO₃ is 2.1 and 3.4 times two measured ones. An electrode twice as thick moved two stacks' changes by 0.05 eV (14 and 10%). Faces of nearly the same energy can have very different barriers, and the search can miss a lower one. Between HfO₂, Hf₀.₅Zr₀.₅O₂ and ZrO₂ on one electrode, beyond the usual shift between those films, 30% of the barriers differed by over 0.25 eV (14% of their mean), and the worst by 2.5 eV, which can reverse the change on switching. So such a difference may come from the face that was found, and not from the film or electrode."]}]}